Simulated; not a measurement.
{"formula": "BaSnO3", "space_group": "Pm-3m", "property": "the gap and the moments in a hybrid functional", "method": {"name": "a hybrid functional, starting from the crystal as relaxed in r²SCAN", "program": "dft", "settings": {"hybrid": "B3LYP"}, "run_in": "B3LYP", "as_run": ["The DFT code calculated the crystal as relaxed in r²SCAN, with no atom moved, in B3LYP, which has 20% exact exchange at every range, with parameters fitted to molecules."], "in_general": "Bands and any moments are made self-consistent in the hybrid from the ground state's magnetic order, with atoms held and without spin–orbit coupling. The less a crystal screens, the more exact exchange it needs. In our tests against 125 nonmagnetic solids' measured gaps, HSE06 was mostly nearer where PBE0 gave under 5 eV, which averaged 0.5 too wide. PBE0 was nearer above. Beyond 6.5 eV both fell short. The DFT code gives the levels and the moments, and our own scripts find the band edges among them."}, "notes": ["The DFT code calculated the crystal as relaxed in r²SCAN, with no atom moved, in B3LYP, which has 20% exact exchange at every range, with parameters fitted to molecules."], "structure": {"cell": {"a": 4.131}, "sites": [["Ba", "1a", 0, 0, 0], ["Sn", "1b", 0.5, 0.5, 0.5], ["O", "3c", 0, 0.5, 0.5]], "relaxed_in": "r²SCAN", "starting_structure": "a measured one from the Crystallography Open Database"}, "values": {"band_gap_by_B3LYP_in_eV": 2.74}, "notes_on_the_results": {"notes": ["Band gap (B3LYP): 2.74 eV, indirect, from R to Γ. The least direct gap is 3.17 eV, at Γ. r²SCAN's own gap is 1.56 eV, and its least direct gap is 2.04 eV."]}, "run_times": {"this_calculation": ["B3LYP single point (5 atoms, 128 k-points): 14 s on 16 vCPUs (Intel Xeon)."]}}